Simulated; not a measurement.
{"formula": "Cs2KScAt6", "space_group": "Fm-3m", "property": "refractive index and optical absorption", "method": {"name": "r²SCAN with spin–orbit coupling, by independent particles, with the shift that would give HSE06's gap without the coupling, and without excitons, local fields or phonons", "program": "dft", "known_error": "In our tests it missed 15 measured gaps of compounds of Tl, Pb or Bi by 0.4 eV on average, mostly too low, and eight refractive indices were 4% too high."}, "notes": ["Each transition is smeared by 0.1 eV, which limits how well an onset is placed.", "The onsets rest on HSE06's gap, which is too narrow in such halides, and leave out excitons, which lower a real edge and so take back part of that error. In our tests on five, that gap lay from 1.5 eV under the measured edge of absorption to 0.3 above it.", "The remaining notes are on the crystal's structure and ground state.", "Nearly all the compounds of At from which the hull is built are copies of like elements' compounds, so a missing competing phase is likelier than usual.", "Spin–orbit coupling, left out unless a result names it, is strong in At. In our r²SCAN tests it raised four astatides' formation energies by 0.2 eV per At atom, lowered KAtF₄'s by as much, and narrowed the astatides' gaps by up to 0.9 eV.", "The gap in r²SCAN+rVV10 is typically 20 to 30% too narrow, by our tests.", "With spin–orbit coupling a gap in r²SCAN+rVV10 is usually too narrow, so it needn't be nearer the real one than the gap without."], "caution": "Some of these results are doubtful; see the notes after them.", "structure": {"cell": {"a": 12.578}, "sites": [["Cs", "8c", 0.25, 0.25, 0.25], ["K", "4a", 0, 0, 0], ["Sc", "4b", 0.5, 0.5, 0.5], ["At", "24e", 0.265, 0, 0]], "relaxed_in": "r²SCAN+rVV10", "starting_structure": "a guess, made by putting other elements into another crystal's structure, with its cell estimated from like compounds, by learned potentials and a fit to DFT's volumes"}, "values": {"refractive_index_at_long_wavelengths": 2.03, "electronic_permittivity": 4.11, "refractive_index_at_589_nm": 2.19, "abbe_number": null, "onset_of_direct_absorption_at_1_per_μm_eV": 2.66, "onset_above_band_gap_eV": 0.02, "onset_of_direct_absorption_at_10_per_μm_eV": 2.87, "direct_absorption_at_589_nm_per_μm": 0, "efficiency_of_an_ideal_solar_cell_0.5_μm_thick_by_direct_absorption_percent": 9.4}, "ground_state": {"method": "r²SCAN+rVV10", "program": "dft", "energy_above_hull_meV_per_atom": 55, "magnetic_order": "none"}, "notes_on_the_results": {"notes": ["Every transition is moved up by 0.74 eV, which without the coupling would make the least direct gap 3.11 eV, as in HSE06. The coupling narrows r²SCAN's least direct gap by 0.47 eV, to 1.90 eV, which the shift makes 2.64 eV. It narrows r²SCAN's band gap by 0.47 eV, and the same change turns the 3.10 eV in HSE06 into 2.63 eV.", "Up to 10 eV, the mean ε₂, smoothed by 0.1 eV, has 5 peaks, of which the lowest in energy and the most prominent are 2.6 at 3.1 eV, 4.1 at 4.1 eV, 4.9 at 6.1 eV and 4.5 at 7.1 eV.", "The index rises by 0.2246 from 656 to 486 nm, for an Abbe number of 5.3, which doesn't count, since the crystal absorbs at or near those wavelengths.", "Sunlight (AM1.5G) offers 4.7 mA/cm² above the band gap of 2.63 eV, of which a film 500 nm thick on a mirror, with no reflection at its front, absorbs 4.4. With only the radiative loss of a perfect absorber with that gap, a film's efficiency would be 9.4%.", "Without the coupling, by the same functional and shift, absorption would reach 1 per μm at 3.28 eV, which is 0.18 eV above its band gap of 3.10 eV; the index at 589 nm would be 2.08; the Abbe number would be 11.3; a film's efficiency would be 2.5%."]}, "run_times": {"this_property": ["r²SCAN single point, 2 runs (10 atoms): 12 s (3×3×3 k-mesh) and 20 s (5×5×5 k-mesh) on 4 vCPUs (Intel Xeon).", "r²SCAN single point with band energies, 2 runs (10 atoms, 3×3×3 k-mesh): 15 s (bands at 11 k-points) and 39 s (bands at 22 k-points) on 4 vCPUs (Intel Xeon).", "HSE06 single point with band energies (10 atoms, 3×3×3 k-mesh, bands at 3 k-points): 70 s on 16 vCPUs (Intel Xeon).", "r²SCAN+SOC single point with band energies (10 atoms, 3×3×3 k-mesh, with a search for the band edges over many further k-points): 3.8 min on 16 vCPUs (Intel Xeon).", "r²SCAN+SOC single point with independent-particle optics (10 atoms, 4×4×4 k-mesh, 20×20×20 k-mesh for the optics, 172 empty bands): 97 min on 32 vCPUs (Intel Xeon).", "r²SCAN single point with independent-particle optics (10 atoms, 4×4×4 k-mesh, 20×20×20 k-mesh for the optics, 86 empty bands): 20 min on 16 vCPUs (Intel Xeon).", "r²SCAN single point with independent-particle optics (10 atoms, 4×4×4 k-mesh, 86 empty bands, k·p interpolation between the k-points): 4.8 min on 4 vCPUs (Intel Xeon).", "Together these used 59 vCPU-hours."]}}